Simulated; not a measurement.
{"material": "amorphous P₀.₆Hf₀.₄O₂.₃ on 4H-SiC", "family": "amorphous insulators on GaN and silicon carbide", "design": {"channel": "4H-SiC", "host": "P", "guest": "Hf", "share": 0.4, "nitrogen": 0}, "what": "one periodic stack of amorphous P₀.₆Hf₀.₄O₂.₃ and 4H-SiC(0001), with two interfaces", "formula": "Hf12C120H24O81P18Si120", "method": "Quenched from the melt with the learned potential PET-MAD, and partly relaxed in r²SCAN with the channel's inner planes held. The barriers use this stack's line-up, HSE06 edges for the channel, and dielectric-dependent PBE0 edges for the vibrating glass. The channel is two mirrored halves, whose backs are capped with hydrogen and face each other across a gap.", "check_against_measurements": {"summary": "Barriers for holes were compared with 18 photoemission values from three groups, mostly of simple oxides on GaN. A change of insulator within one group's values was 0.63 eV off, against 1.03 eV for predicting no change, but among the metal oxides alone it was hardly better than predicting no change. Barriers for electrons failed the same check (1.6 eV off, no better than no change), and oxynitrides, the interface's own dipole and the other properties are unchecked.", "properties": {"barrier for holes": {"bar": "missed, with an error in a change of 0.63 eV, where 0.5 was allowed and predicting no change gives 1.03", "least_change_taken_as_resolved": "0.65 eV"}}, "failed": {"barrier for electrons": "an error in a change of 1.63 eV, against a bar of 0.50 and 1.60 for predicting no change"}}, "known_limit": "Against 12 measured cases on GaN and SiC, ten of this method's conduction edges were within about 0.8 eV, as often high as low. MgO's was about 3 eV too low, and that of an oxide of Al and Ti 1.5 eV too high. So a change in the barrier for electrons between insulators was no better than predicting none.", "caveats": ["By our own rule, a cell is partly crystallised if its cations' strongest Bragg peak is over half a perfect crystal's. Glassy ones have 0.15 to 0.4 of it, and some lie between.", "The hybrid's gaps of these glasses can miss those of real films by about 2 eV either way. Silica's is 9.9 eV against a measured 8.9 (Afanas'ev and Stesmans, 2000), and MgO's barriers on GaN are 2.3 eV for holes and 0.1 for electrons, against a measured 1.2 and 2.8 (Supardan and colleagues, 2019)."], "quench_ps": 14.1, "partly_crystallised": false, "strongest_bragg_peak_of_the_cations": 0.222, "barriers_ev": {"electrons": 2.903, "holes": 2.46}, "r2scan_gap_at_one_k_point_ev": 2.879, "largest_force_left_ev_angstrom": 0.105, "structure_from_learned_potential": {"lattice_angstrom": [[9.228, 5.328, 0.0], [-9.228, 5.328, 0.0], [0.0, 0.0, 47.288]], "sites_fractional": [["Si", 0.003, 0.5069, 0.5806], ["Si", 0.1645, 0.8372, 0.5793], ["Si", 0.9978, 0.0017, 0.5792], ["Si", 0.1701, 0.3376, 0.5769], ["Si", 0.3322, 0.6694, 0.579], ["Si", 0.3334, 0.1713, 0.5774], ["Si", 0.5011, 0.5028, 0.577], ["Si", 0.6692, 0.8393, 0.5798], ["Si", 0.5013, 0.0009, 0.5791], ["Si", 0.661, 0.3266, 0.5829], ["Si", 0.8322, 0.6709, 0.5817], ["Si", 0.8394, 0.1706, 0.5804], ["C", 0.1668, 0.6718, 0.566], ["C", 0.3335, 0.0039, 0.5667], ["C", 0.166, 0.1684, 0.5656], ["C", 0.3348, 0.5035, 0.565], ["C", 0.5, 0.8343, 0.5663], ["C", 0.5017, 0.3351, 0.5659], ["C", 0.6668, 0.6695, 0.5666], ["C", 0.8346, 0.0049, 0.5657], ["C", 0.6706, 0.1684, 0.5672], ["C", 0.8299, 0.4995, 0.5693], ["C", 0.9981, 0.8345, 0.5662], ["C", 0.003, 0.3385, 0.5669], ["Si", 0.1663, 0.6677, 0.5263], ["Si", 0.3331, 0.0005, 0.5262], ["Si", 0.1662, 0.1665, 0.5257], ["Si", 0.3336, 0.5009, 0.5254], ["Si", 0.5002, 0.8335, 0.5264], ["Si", 0.5011, 0.3336, 0.526], ["Si", 0.6671, 0.6673, 0.5264], ["Si", 0.8332, 0.001, 0.5262], ["Si", 0.668, 0.1672, 0.5269], ["Si", 0.8322, 0.4998, 0.5277], ["Si", 0.9992, 0.8328, 0.5265], ["Si", 0.0, 0.334, 0.5264], ["C", 0.1667, 0.5, 0.5131], ["C", 0.3333, 0.8333, 0.5131], ["C", 0.1667, 1.0, 0.5131], ["C", 0.3333, 0.3333, 0.5131], ["C", 0.5, 0.6667, 0.5131], ["C", 0.5, 0.1667, 0.5131], ["C", 0.6667, 0.5, 0.5131], ["C", 0.8333, 0.8333, 0.5131], ["C", 0.6667, 1.0, 0.5131], ["C", 0.8333, 0.3333, 0.5131], ["C", 0.0, 0.6667, 0.5131], ["C", 0.0, 0.1667, 0.5131], ["Si", 0.1667, 0.5, 0.473], ["Si", 0.3333, 0.8333, 0.473], ["Si", 0.1667, 1.0, 0.473], ["Si", 0.3333, 0.3333, 0.473], ["Si", 0.5, 0.6667, 0.473], ["Si", 0.5, 0.1667, 0.473], ["Si", 0.6667, 0.5, 0.473], ["Si", 0.8333, 0.8333, 0.473], ["Si", 0.6667, 1.0, 0.473], ["Si", 0.8333, 0.3333, 0.473], ["Si", 0.0, 0.6667, 0.473], ["Si", 0.0, 0.1667, 0.473], ["C", 0.1667, 0.6667, 0.4597], ["C", 0.3333, 0.0, 0.4597], ["C", 0.1667, 0.1667, 0.4597], ["C", 0.3333, 0.5, 0.4597], ["C", 0.5, 0.8333, 0.4597], ["C", 0.5, 0.3333, 0.4597], ["C", 0.6667, 0.6667, 0.4597], ["C", 0.8333, 0.0, 0.4597], ["C", 0.6667, 0.1667, 0.4597], ["C", 0.8333, 0.5, 0.4597], ["C", 0.0, 0.8333, 0.4597], ["C", 0.0, 0.3333, 0.4597], ["Si", 0.1667, 0.6667, 0.4198], ["Si", 0.3333, 0.0, 0.4198], ["Si", 0.1667, 0.1667, 0.4198], ["Si", 0.3333, 0.5, 0.4198], ["Si", 0.5, 0.8333, 0.4198], ["Si", 0.5, 0.3333, 0.4198], ["Si", 0.6667, 0.6667, 0.4198], ["Si", 0.8333, 0.0, 0.4198], ["Si", 0.6667, 0.1667, 0.4198], ["Si", 0.8333, 0.5, 0.4198], ["Si", 0.0, 0.8333, 0.4198], ["Si", 0.0, 0.3333, 0.4198], ["C", 1.0, 0.5, 0.4066], ["C", 0.1667, 0.8333, 0.4066], ["C", 0.0, 0.0, 0.4066], ["C", 0.1667, 0.3333, 0.4066], ["C", 0.3333, 0.6667, 0.4066], ["C", 0.3333, 0.1667, 0.4066], ["C", 0.5, 0.5, 0.4066], ["C", 0.6667, 0.8333, 0.4066], ["C", 0.5, 1.0, 0.4066], ["C", 0.6667, 0.3333, 0.4066], ["C", 0.8333, 0.6667, 0.4066], ["C", 0.8333, 0.1667, 0.4066], ["Si", 1.0, 0.5, 0.3665], ["Si", 0.1667, 0.8333, 0.3665], ["Si", 0.0, 0.0, 0.3665], ["Si", 0.1667, 0.3333, 0.3665], ["Si", 0.3333, 0.6667, 0.3665], ["Si", 0.3333, 0.1667, 0.3665], ["Si", 0.5, 0.5, 0.3665], ["Si", 0.6667, 0.8333, 0.3665], ["Si", 0.5, 1.0, 0.3665], ["Si", 0.6667, 0.3333, 0.3665], ["Si", 0.8333, 0.6667, 0.3665], ["Si", 0.8333, 0.1667, 0.3665], ["C", 0.1667, 0.6667, 0.3532], ["C", 0.3333, 0.0, 0.3532], ["C", 0.1667, 0.1667, 0.3532], ["C", 0.3333, 0.5, 0.3532], ["C", 0.5, 0.8333, 0.3532], ["C", 0.5, 0.3333, 0.3532], ["C", 0.6667, 0.6667, 0.3532], ["C", 0.8333, 0.0, 0.3532], ["C", 0.6667, 0.1667, 0.3532], ["C", 0.8333, 0.5, 0.3532], ["C", 0.0, 0.8333, 0.3532], ["C", 0.0, 0.3333, 0.3532], ["H", 0.1667, 0.6667, 0.3306], ["H", 0.3333, 0.0, 0.3306], ["H", 0.1667, 0.1667, 0.3306], ["H", 0.3333, 0.5, 0.3306], ["H", 0.5, 0.8333, 0.3306], ["H", 0.5, 0.3333, 0.3306], ["H", 0.6667, 0.6667, 0.3306], ["H", 0.8333, 0.0, 0.3306], ["H", 0.6667, 0.1667, 0.3306], ["H", 0.8333, 0.5, 0.3306], ["H", 0.0, 0.8333, 0.3306], ["H", 0.0, 0.3333, 0.3306], ["Si", 0.9989, 0.5027, 0.0001], ["Si", 0.1642, 0.8382, 0.0024], ["Si", 0.0038, 0.0018, 0.0032], ["Si", 0.1662, 0.3327, 0.0014], ["Si", 0.3204, 0.6612, 0.9988], ["Si", 0.3353, 0.1699, 0.0016], ["Si", 0.4927, 0.4993, 0.9974], ["Si", 0.6709, 0.8429, 0.9974], ["Si", 0.4971, 0.0052, 0.0002], ["Si", 0.6606, 0.3322, 0.0004], ["Si", 0.8392, 0.6764, 0.9987], ["Si", 0.8317, 0.1675, 0.0002], ["C", 0.1628, 0.6696, 0.0139], ["C", 0.3325, 0.0019, 0.0145], ["C", 0.1689, 0.1678, 0.0147], ["C", 0.3317, 0.5032, 0.0136], ["C", 0.4967, 0.8337, 0.01], ["C", 0.4992, 0.3379, 0.0139], ["C", 0.6665, 0.6708, 0.0097], ["C", 0.8345, 0.003, 0.0134], ["C", 0.6659, 0.1681, 0.0137], ["C", 0.8301, 0.5024, 0.0113], ["C", 0.9981, 0.8337, 0.0158], ["C", 0.9975, 0.3347, 0.013], ["Si", 0.1662, 0.6668, 0.0536], ["Si", 0.3334, 0.0004, 0.0539], ["Si", 0.1676, 0.167, 0.054], ["Si", 0.3335, 0.5009, 0.0531], ["Si", 0.4994, 0.8329, 0.0522], ["Si", 0.4998, 0.3346, 0.0534], ["Si", 0.6666, 0.6676, 0.0519], ["Si", 0.8331, 0.0002, 0.0534], ["Si", 0.6666, 0.167, 0.0535], ["Si", 0.8326, 0.5007, 0.0526], ["Si", 0.9993, 0.8327, 0.0545], ["Si", 0.9993, 0.3336, 0.0532], ["C", 0.1667, 0.5, 0.0664], ["C", 0.3333, 0.8333, 0.0664], ["C", 0.1667, 1.0, 0.0664], ["C", 0.3333, 0.3333, 0.0664], ["C", 0.5, 0.6667, 0.0664], ["C", 0.5, 0.1667, 0.0664], ["C", 0.6667, 0.5, 0.0664], ["C", 0.8333, 0.8333, 0.0664], ["C", 0.6667, 1.0, 0.0664], ["C", 0.8333, 0.3333, 0.0664], ["C", 0.0, 0.6667, 0.0664], ["C", 0.0, 0.1667, 0.0664], ["Si", 0.1667, 0.5, 0.1065], ["Si", 0.3333, 0.8333, 0.1065], ["Si", 0.1667, 1.0, 0.1065], ["Si", 0.3333, 0.3333, 0.1065], ["Si", 0.5, 0.6667, 0.1065], ["Si", 0.5, 0.1667, 0.1065], ["Si", 0.6667, 0.5, 0.1065], ["Si", 0.8333, 0.8333, 0.1065], ["Si", 0.6667, 1.0, 0.1065], ["Si", 0.8333, 0.3333, 0.1065], ["Si", 0.0, 0.6667, 0.1065], ["Si", 0.0, 0.1667, 0.1065], ["C", 0.1667, 0.6667, 0.1198], ["C", 0.3333, 0.0, 0.1198], ["C", 0.1667, 0.1667, 0.1198], ["C", 0.3333, 0.5, 0.1198], ["C", 0.5, 0.8333, 0.1198], ["C", 0.5, 0.3333, 0.1198], ["C", 0.6667, 0.6667, 0.1198], ["C", 0.8333, 0.0, 0.1198], ["C", 0.6667, 0.1667, 0.1198], ["C", 0.8333, 0.5, 0.1198], ["C", 0.0, 0.8333, 0.1198], ["C", 0.0, 0.3333, 0.1198], ["Si", 0.1667, 0.6667, 0.1597], ["Si", 0.3333, 0.0, 0.1597], ["Si", 0.1667, 0.1667, 0.1597], ["Si", 0.3333, 0.5, 0.1597], ["Si", 0.5, 0.8333, 0.1597], ["Si", 0.5, 0.3333, 0.1597], ["Si", 0.6667, 0.6667, 0.1597], ["Si", 0.8333, 0.0, 0.1597], ["Si", 0.6667, 0.1667, 0.1597], ["Si", 0.8333, 0.5, 0.1597], ["Si", 0.0, 0.8333, 0.1597], ["Si", 0.0, 0.3333, 0.1597], ["C", 1.0, 0.5, 0.1729], ["C", 0.1667, 0.8333, 0.1729], ["C", 0.0, 0.0, 0.1729], ["C", 0.1667, 0.3333, 0.1729], ["C", 0.3333, 0.6667, 0.1729], ["C", 0.3333, 0.1667, 0.1729], ["C", 0.5, 0.5, 0.1729], ["C", 0.6667, 0.8333, 0.1729], ["C", 0.5, 1.0, 0.1729], ["C", 0.6667, 0.3333, 0.1729], ["C", 0.8333, 0.6667, 0.1729], ["C", 0.8333, 0.1667, 0.1729], ["Si", 1.0, 0.5, 0.213], ["Si", 0.1667, 0.8333, 0.213], ["Si", 0.0, 0.0, 0.213], ["Si", 0.1667, 0.3333, 0.213], ["Si", 0.3333, 0.6667, 0.213], ["Si", 0.3333, 0.1667, 0.213], ["Si", 0.5, 0.5, 0.213], ["Si", 0.6667, 0.8333, 0.213], ["Si", 0.5, 1.0, 0.213], ["Si", 0.6667, 0.3333, 0.213], ["Si", 0.8333, 0.6667, 0.213], ["Si", 0.8333, 0.1667, 0.213], ["C", 0.1667, 0.6667, 0.2263], ["C", 0.3333, 0.0, 0.2263], ["C", 0.1667, 0.1667, 0.2263], ["C", 0.3333, 0.5, 0.2263], ["C", 0.5, 0.8333, 0.2263], ["C", 0.5, 0.3333, 0.2263], ["C", 0.6667, 0.6667, 0.2263], ["C", 0.8333, 0.0, 0.2263], ["C", 0.6667, 0.1667, 0.2263], ["C", 0.8333, 0.5, 0.2263], ["C", 0.0, 0.8333, 0.2263], ["C", 0.0, 0.3333, 0.2263], ["H", 0.1667, 0.6667, 0.2489], ["H", 0.3333, 0.0, 0.2489], ["H", 0.1667, 0.1667, 0.2489], ["H", 0.3333, 0.5, 0.2489], ["H", 0.5, 0.8333, 0.2489], ["H", 0.5, 0.3333, 0.2489], ["H", 0.6667, 0.6667, 0.2489], ["H", 0.8333, 0.0, 0.2489], ["H", 0.6667, 0.1667, 0.2489], ["H", 0.8333, 0.5, 0.2489], ["H", 0.0, 0.8333, 0.2489], ["H", 0.0, 0.3333, 0.2489], ["O", 0.9218, 0.7267, 0.7348], ["O", 0.469, 0.2422, 0.8423], ["O", 0.4952, 0.9993, 0.6129], ["P", 0.338, 0.3423, 0.6235], ["O", 0.2215, 0.1783, 0.6945], ["P", 0.8889, 0.2125, 0.6485], ["O", 0.3348, 0.9698, 0.8494], ["O", 0.1572, 0.7286, 0.6592], ["O", 0.0035, 0.513, 0.9657], ["O", 0.3983, 0.6296, 0.9207], ["O", 0.4273, 0.5966, 0.7392], ["O", 0.5333, 0.932, 0.6635], ["P", 0.3697, 0.2865, 0.6836], ["O", 0.2878, 0.4422, 0.8146], ["O", 0.3302, 0.2012, 0.6137], ["O", 0.0246, 0.2785, 0.8099], ["P", 0.7744, 0.0241, 0.9431], ["P", 0.9014, 0.5777, 0.719], ["O", 0.5943, 0.1087, 0.8634], ["O", 0.6595, 0.7792, 0.6663], ["O", 0.1519, 0.854, 0.9677], ["O", 0.0587, 0.6002, 0.7163], ["O", 0.0186, 0.9875, 0.9691], ["O", 0.021, 0.1905, 0.749], ["O", 0.3871, 0.4981, 0.8793], ["O", 0.9077, 0.0911, 0.6631], ["O", 0.1234, 0.4486, 0.9279], ["O", 0.4349, 0.4226, 0.7041], ["Hf", 0.2936, 0.4124, 0.9353], ["O", 0.632, 0.3042, 0.9659], ["O", 0.4757, 0.477, 0.6131], ["O", 0.7525, 0.2104, 0.6585], ["O", 0.3809, 0.6538, 0.6669], ["O", 0.1999, 0.408, 0.7174], ["Hf", 0.1767, 0.5681, 0.6437], ["O", 0.8291, 0.6935, 0.6157], ["O", 0.0301, 0.9997, 0.8155], ["O", 0.4681, 0.4822, 0.9639], ["O", 0.6969, 0.8818, 0.9627], ["O", 0.8187, 0.7649, 0.8309], ["Hf", 0.8433, 0.8565, 0.6393], ["O", 0.0391, 0.895, 0.9222], ["O", 0.6892, 0.8527, 0.6134], ["O", 0.7676, 0.063, 0.7882], ["O", 0.5657, 0.5873, 0.8381], ["O", 0.1603, 0.8456, 0.614], ["P", 0.1652, 0.8669, 0.647], ["O", 0.1181, 0.5338, 0.8274], ["P", 0.4929, 0.1702, 0.9517], ["O", 0.9067, 0.0447, 0.9286], ["P", 0.4265, 0.6535, 0.8893], ["O", 0.0343, 0.8744, 0.6574], ["O", 0.8821, 0.7186, 0.964], ["O", 0.482, 0.2493, 0.6757], ["O", 0.4931, 0.0332, 0.9658], ["O", 0.8685, 0.1844, 0.6156], ["O", 0.913, 0.9425, 0.7125], ["Hf", 0.0555, 0.0873, 0.8918], ["O", 0.3357, 0.7055, 0.8725], ["O", 0.1371, 0.4819, 0.776], ["O", 0.361, 0.7862, 0.8099], ["O", 0.2733, 0.6338, 0.9652], ["Hf", 0.232, 0.7496, 0.8401], ["O", 0.5339, 0.0796, 0.8129], ["O", 0.1665, 0.3159, 0.9684], ["O", 0.2163, 0.2326, 0.9155], ["O", 0.6486, 0.87, 0.8371], ["O", 0.6279, 0.7471, 0.7948], ["P", 0.3416, 0.4288, 0.7309], ["O", 0.814, 0.5546, 0.6937], ["Hf", 0.5382, 0.1203, 0.6463], ["O", 0.0595, 0.7814, 0.8284], ["O", 0.5392, 0.8514, 0.7556], ["Hf", 0.0161, 0.4178, 0.7392], ["Hf", 0.568, 0.9137, 0.798], ["O", 0.9162, 0.2709, 0.7097], ["P", 0.4809, 0.1035, 0.8417], ["O", 0.0238, 0.517, 0.6144], ["Hf", 0.9584, 0.0973, 0.7867], ["P", 0.0233, 0.8614, 0.9525], ["P", 0.9895, 0.8722, 0.8352], ["Hf", 0.0193, 0.1663, 0.7069], ["O", 0.3088, 0.9989, 0.6544], ["O", 0.625, 0.2894, 0.6163], ["O", 0.1906, 0.2181, 0.8605], ["P", 0.5253, 0.7917, 0.6717], ["O", 0.3361, 0.3377, 0.7542], ["O", 0.881, 0.0891, 0.8752], ["O", 0.2016, 0.345, 0.6131], ["O", 0.0124, 0.9138, 0.8661], ["O", 0.6896, 0.7392, 0.7342], ["O", 0.993, 0.0048, 0.6131], ["Hf", 0.3676, 0.3695, 0.8459], ["P", 0.1341, 0.5788, 0.9431], ["O", 0.1356, 0.6925, 0.9258], ["O", 0.3199, 0.6537, 0.6129], ["P", 0.5505, 0.7546, 0.7345], ["O", 0.4905, 0.1746, 0.9212], ["O", 0.5867, 0.7717, 0.8864], ["P", 0.1436, 0.4371, 0.8071], ["O", 0.0301, 0.3541, 0.6558], ["O", 0.3581, 0.1681, 0.9669], ["O", 0.3338, 0.3532, 0.6559], ["O", 0.9034, 0.9014, 0.7651], ["Hf", 0.6771, 0.9882, 0.8783], ["O", 0.6652, 0.0181, 0.9217], ["P", 0.8648, 0.8342, 0.7366], ["O", 0.8485, 0.4628, 0.7434], ["O", 0.815, 0.1507, 0.9653], ["O", 0.5309, 0.8101, 0.7062], ["P", 0.6592, 0.7336, 0.8256]]}, "structure_after_r2scan": {"lattice_angstrom": [[9.228, 5.328, 0.0], [-9.228, 5.328, 0.0], [0.0, 0.0, 47.288]], "sites_fractional": [["Si", 0.0032, 0.5036, 0.5808], ["Si", 0.1649, 0.8341, 0.5791], ["Si", 0.9985, 0.9988, 0.5788], ["Si", 0.1702, 0.3349, 0.577], ["Si", 0.3322, 0.6663, 0.5792], ["Si", 0.3336, 0.1684, 0.5772], ["Si", 0.5014, 0.5004, 0.577], ["Si", 0.6698, 0.837, 0.5796], ["Si", 0.5017, 0.9977, 0.5791], ["Si", 0.6612, 0.3229, 0.5829], ["Si", 0.8328, 0.6681, 0.5813], ["Si", 0.8398, 0.1672, 0.5805], ["C", 0.167, 0.6691, 0.566], ["C", 0.3339, 0.0013, 0.5667], ["C", 0.1664, 0.1663, 0.5655], ["C", 0.335, 0.5011, 0.5651], ["C", 0.5, 0.8314, 0.5663], ["C", 0.5022, 0.333, 0.5659], ["C", 0.6669, 0.667, 0.5665], ["C", 0.8351, 0.0026, 0.5655], ["C", 0.671, 0.1654, 0.5672], ["C", 0.8304, 0.4968, 0.5693], ["C", 0.9991, 0.8321, 0.566], ["C", 0.0029, 0.3356, 0.567], ["Si", 0.1663, 0.6672, 0.5264], ["Si", 0.3332, 0.0001, 0.5263], ["Si", 0.1661, 0.1662, 0.5257], ["Si", 0.3337, 0.5006, 0.5256], ["Si", 0.5002, 0.8329, 0.5265], ["Si", 0.5013, 0.3333, 0.5261], ["Si", 0.6669, 0.6668, 0.5264], ["Si", 0.8332, 0.0007, 0.5262], ["Si", 0.6682, 0.1667, 0.5269], ["Si", 0.8324, 0.4991, 0.5278], ["Si", 0.9993, 0.8324, 0.5264], ["Si", 0.0002, 0.3335, 0.5265], ["C", 0.1667, 0.5, 0.5131], ["C", 0.3333, 0.8333, 0.5131], ["C", 0.1667, 1.0, 0.5131], ["C", 0.3333, 0.3333, 0.5131], ["C", 0.5, 0.6667, 0.5131], ["C", 0.5, 0.1667, 0.5131], ["C", 0.6667, 0.5, 0.5131], ["C", 0.8333, 0.8333, 0.5131], ["C", 0.6667, 1.0, 0.5131], ["C", 0.8333, 0.3333, 0.5131], ["C", 0.0, 0.6667, 0.5131], ["C", 0.0, 0.1667, 0.5131], ["Si", 0.1667, 0.5, 0.473], ["Si", 0.3333, 0.8333, 0.473], ["Si", 0.1667, 1.0, 0.473], ["Si", 0.3333, 0.3333, 0.473], ["Si", 0.5, 0.6667, 0.473], ["Si", 0.5, 0.1667, 0.473], ["Si", 0.6667, 0.5, 0.473], ["Si", 0.8333, 0.8333, 0.473], ["Si", 0.6667, 1.0, 0.473], ["Si", 0.8333, 0.3333, 0.473], ["Si", 0.0, 0.6667, 0.473], ["Si", 0.0, 0.1667, 0.473], ["C", 0.1667, 0.6667, 0.4597], ["C", 0.3333, 0.0, 0.4597], ["C", 0.1667, 0.1667, 0.4597], ["C", 0.3333, 0.5, 0.4597], ["C", 0.5, 0.8333, 0.4597], ["C", 0.5, 0.3333, 0.4597], ["C", 0.6667, 0.6667, 0.4597], ["C", 0.8333, 0.0, 0.4597], ["C", 0.6667, 0.1667, 0.4597], ["C", 0.8333, 0.5, 0.4597], ["C", 0.0, 0.8333, 0.4597], ["C", 0.0, 0.3333, 0.4597], ["Si", 0.1667, 0.6667, 0.4198], ["Si", 0.3333, 0.0, 0.4198], ["Si", 0.1667, 0.1667, 0.4198], ["Si", 0.3333, 0.5, 0.4198], ["Si", 0.5, 0.8333, 0.4198], ["Si", 0.5, 0.3333, 0.4198], ["Si", 0.6667, 0.6667, 0.4198], ["Si", 0.8333, 0.0, 0.4198], ["Si", 0.6667, 0.1667, 0.4198], ["Si", 0.8333, 0.5, 0.4198], ["Si", 0.0, 0.8333, 0.4198], ["Si", 0.0, 0.3333, 0.4198], ["C", 1.0, 0.5, 0.4066], ["C", 0.1667, 0.8333, 0.4066], ["C", 0.0, 0.0, 0.4066], ["C", 0.1667, 0.3333, 0.4066], ["C", 0.3333, 0.6667, 0.4066], ["C", 0.3333, 0.1667, 0.4066], ["C", 0.5, 0.5, 0.4066], ["C", 0.6667, 0.8333, 0.4066], ["C", 0.5, 1.0, 0.4066], ["C", 0.6667, 0.3333, 0.4066], ["C", 0.8333, 0.6667, 0.4066], ["C", 0.8333, 0.1667, 0.4066], ["Si", 1.0, 0.5, 0.3665], ["Si", 0.1667, 0.8333, 0.3665], ["Si", 0.0, 0.0, 0.3665], ["Si", 0.1667, 0.3333, 0.3665], ["Si", 0.3333, 0.6667, 0.3665], ["Si", 0.3333, 0.1667, 0.3665], ["Si", 0.5, 0.5, 0.3665], ["Si", 0.6667, 0.8333, 0.3665], ["Si", 0.5, 1.0, 0.3665], ["Si", 0.6667, 0.3333, 0.3665], ["Si", 0.8333, 0.6667, 0.3665], ["Si", 0.8333, 0.1667, 0.3665], ["C", 0.1667, 0.6667, 0.3532], ["C", 0.3333, 0.0, 0.3532], ["C", 0.1667, 0.1667, 0.3532], ["C", 0.3333, 0.5, 0.3532], ["C", 0.5, 0.8333, 0.3532], ["C", 0.5, 0.3333, 0.3532], ["C", 0.6667, 0.6667, 0.3532], ["C", 0.8333, 0.0, 0.3532], ["C", 0.6667, 0.1667, 0.3532], ["C", 0.8333, 0.5, 0.3532], ["C", 0.0, 0.8333, 0.3532], ["C", 0.0, 0.3333, 0.3532], ["H", 0.1667, 0.6667, 0.3306], ["H", 0.3333, 0.0, 0.3306], ["H", 0.1667, 0.1667, 0.3306], ["H", 0.3333, 0.5, 0.3306], ["H", 0.5, 0.8333, 0.3306], ["H", 0.5, 0.3333, 0.3306], ["H", 0.6667, 0.6667, 0.3306], ["H", 0.8333, 0.0, 0.3306], ["H", 0.6667, 0.1667, 0.3306], ["H", 0.8333, 0.5, 0.3306], ["H", 0.0, 0.8333, 0.3306], ["H", 0.0, 0.3333, 0.3306], ["Si", 0.0002, 0.5005, 0.9994], ["Si", 0.1646, 0.8348, 0.0026], ["Si", 0.0043, 0.9996, 0.003], ["Si", 0.1656, 0.3299, 0.0012], ["Si", 0.3221, 0.6594, 0.9988], ["Si", 0.3353, 0.1673, 0.0015], ["Si", 0.492, 0.495, 0.9975], ["Si", 0.6697, 0.8381, 0.9979], ["Si", 0.4972, 0.0023, 0.0001], ["Si", 0.6609, 0.3296, 0.0001], ["Si", 0.8382, 0.6729, 0.9989], ["Si", 0.8313, 0.1635, 0.9996], ["C", 0.1635, 0.6669, 0.0138], ["C", 0.3325, 0.9993, 0.0144], ["C", 0.1688, 0.1656, 0.0146], ["C", 0.3314, 0.5006, 0.0135], ["C", 0.4969, 0.8315, 0.0101], ["C", 0.4997, 0.335, 0.0139], ["C", 0.6657, 0.6672, 0.0099], ["C", 0.8346, 0.0001, 0.0133], ["C", 0.6666, 0.1658, 0.0134], ["C", 0.831, 0.5, 0.0108], ["C", 0.9982, 0.8314, 0.0157], ["C", 0.9967, 0.3319, 0.0126], ["Si", 0.1662, 0.6663, 0.0534], ["Si", 0.3333, 0.9999, 0.0538], ["Si", 0.1677, 0.1666, 0.0539], ["Si", 0.3333, 0.5003, 0.0529], ["Si", 0.4992, 0.8325, 0.0522], ["Si", 0.4998, 0.334, 0.0533], ["Si", 0.6663, 0.6666, 0.0519], ["Si", 0.8333, 0.9999, 0.0533], ["Si", 0.6668, 0.1666, 0.0532], ["Si", 0.8327, 0.5001, 0.0524], ["Si", 0.9993, 0.8324, 0.0544], ["Si", 0.9989, 0.333, 0.0529], ["C", 0.1667, 0.5, 0.0664], ["C", 0.3333, 0.8333, 0.0664], ["C", 0.1667, 1.0, 0.0664], ["C", 0.3333, 0.3333, 0.0664], ["C", 0.5, 0.6667, 0.0664], ["C", 0.5, 0.1667, 0.0664], ["C", 0.6667, 0.5, 0.0664], ["C", 0.8333, 0.8333, 0.0664], ["C", 0.6667, 1.0, 0.0664], ["C", 0.8333, 0.3333, 0.0664], ["C", 0.0, 0.6667, 0.0664], ["C", 0.0, 0.1667, 0.0664], ["Si", 0.1667, 0.5, 0.1065], ["Si", 0.3333, 0.8333, 0.1065], ["Si", 0.1667, 1.0, 0.1065], ["Si", 0.3333, 0.3333, 0.1065], ["Si", 0.5, 0.6667, 0.1065], ["Si", 0.5, 0.1667, 0.1065], ["Si", 0.6667, 0.5, 0.1065], ["Si", 0.8333, 0.8333, 0.1065], ["Si", 0.6667, 1.0, 0.1065], ["Si", 0.8333, 0.3333, 0.1065], ["Si", 0.0, 0.6667, 0.1065], ["Si", 0.0, 0.1667, 0.1065], ["C", 0.1667, 0.6667, 0.1198], ["C", 0.3333, 0.0, 0.1198], ["C", 0.1667, 0.1667, 0.1198], ["C", 0.3333, 0.5, 0.1198], ["C", 0.5, 0.8333, 0.1198], ["C", 0.5, 0.3333, 0.1198], ["C", 0.6667, 0.6667, 0.1198], ["C", 0.8333, 0.0, 0.1198], ["C", 0.6667, 0.1667, 0.1198], ["C", 0.8333, 0.5, 0.1198], ["C", 0.0, 0.8333, 0.1198], ["C", 0.0, 0.3333, 0.1198], ["Si", 0.1667, 0.6667, 0.1597], ["Si", 0.3333, 0.0, 0.1597], ["Si", 0.1667, 0.1667, 0.1597], ["Si", 0.3333, 0.5, 0.1597], ["Si", 0.5, 0.8333, 0.1597], ["Si", 0.5, 0.3333, 0.1597], ["Si", 0.6667, 0.6667, 0.1597], ["Si", 0.8333, 0.0, 0.1597], ["Si", 0.6667, 0.1667, 0.1597], ["Si", 0.8333, 0.5, 0.1597], ["Si", 0.0, 0.8333, 0.1597], ["Si", 0.0, 0.3333, 0.1597], ["C", 1.0, 0.5, 0.1729], ["C", 0.1667, 0.8333, 0.1729], ["C", 0.0, 0.0, 0.1729], ["C", 0.1667, 0.3333, 0.1729], ["C", 0.3333, 0.6667, 0.1729], ["C", 0.3333, 0.1667, 0.1729], ["C", 0.5, 0.5, 0.1729], ["C", 0.6667, 0.8333, 0.1729], ["C", 0.5, 1.0, 0.1729], ["C", 0.6667, 0.3333, 0.1729], ["C", 0.8333, 0.6667, 0.1729], ["C", 0.8333, 0.1667, 0.1729], ["Si", 1.0, 0.5, 0.213], ["Si", 0.1667, 0.8333, 0.213], ["Si", 0.0, 0.0, 0.213], ["Si", 0.1667, 0.3333, 0.213], ["Si", 0.3333, 0.6667, 0.213], ["Si", 0.3333, 0.1667, 0.213], ["Si", 0.5, 0.5, 0.213], ["Si", 0.6667, 0.8333, 0.213], ["Si", 0.5, 1.0, 0.213], ["Si", 0.6667, 0.3333, 0.213], ["Si", 0.8333, 0.6667, 0.213], ["Si", 0.8333, 0.1667, 0.213], ["C", 0.1667, 0.6667, 0.2263], ["C", 0.3333, 0.0, 0.2263], ["C", 0.1667, 0.1667, 0.2263], ["C", 0.3333, 0.5, 0.2263], ["C", 0.5, 0.8333, 0.2263], ["C", 0.5, 0.3333, 0.2263], ["C", 0.6667, 0.6667, 0.2263], ["C", 0.8333, 0.0, 0.2263], ["C", 0.6667, 0.1667, 0.2263], ["C", 0.8333, 0.5, 0.2263], ["C", 0.0, 0.8333, 0.2263], ["C", 0.0, 0.3333, 0.2263], ["H", 0.1667, 0.6667, 0.2489], ["H", 0.3333, 0.0, 0.2489], ["H", 0.1667, 0.1667, 0.2489], ["H", 0.3333, 0.5, 0.2489], ["H", 0.5, 0.8333, 0.2489], ["H", 0.5, 0.3333, 0.2489], ["H", 0.6667, 0.6667, 0.2489], ["H", 0.8333, 0.0, 0.2489], ["H", 0.6667, 0.1667, 0.2489], ["H", 0.8333, 0.5, 0.2489], ["H", 0.0, 0.8333, 0.2489], ["H", 0.0, 0.3333, 0.2489], ["O", 0.9275, 0.6944, 0.7305], ["O", 0.4809, 0.2034, 0.8422], ["O", 0.4972, 0.9909, 0.6129], ["P", 0.3394, 0.3377, 0.6236], ["O", 0.2284, 0.1602, 0.6935], ["P", 0.8913, 0.2002, 0.6488], ["O", 0.347, 0.9301, 0.8487], ["O", 0.1575, 0.7204, 0.659], ["O", 0.0104, 0.5126, 0.9648], ["O", 0.4074, 0.6135, 0.9208], ["O", 0.4276, 0.5763, 0.7387], ["O", 0.5316, 0.9175, 0.6644], ["P", 0.3749, 0.2736, 0.6829], ["O", 0.3056, 0.4024, 0.8159], ["O", 0.3306, 0.1969, 0.6134], ["O", 0.0438, 0.2346, 0.8107], ["P", 0.7714, 0.0099, 0.9431], ["P", 0.903, 0.5361, 0.7189], ["O", 0.6056, 0.0704, 0.8634], ["O", 0.6571, 0.7638, 0.6652], ["O", 0.1513, 0.8463, 0.9677], ["O", 0.0599, 0.5589, 0.715], ["O", 0.0219, 0.9842, 0.9688], ["O", 0.0408, 0.1455, 0.7497], ["O", 0.4069, 0.4656, 0.8825], ["O", 0.9107, 0.0772, 0.6623], ["O", 0.1315, 0.4456, 0.9275], ["O", 0.4394, 0.4063, 0.7039], ["Hf", 0.2927, 0.3968, 0.9354], ["O", 0.6318, 0.3005, 0.9655], ["O", 0.476, 0.473, 0.6131], ["O", 0.7536, 0.1946, 0.659], ["O", 0.3792, 0.6406, 0.6672], ["O", 0.2034, 0.3796, 0.7191], ["Hf", 0.1752, 0.5581, 0.6438], ["O", 0.8296, 0.6884, 0.6153], ["O", 0.0483, 0.9515, 0.8143], ["O", 0.4662, 0.4726, 0.9642], ["O", 0.6938, 0.8707, 0.9631], ["O", 0.832, 0.7285, 0.8319], ["Hf", 0.8448, 0.8515, 0.6386], ["O", 0.0401, 0.8818, 0.9225], ["O", 0.6916, 0.8503, 0.6132], ["O", 0.7862, 0.0238, 0.7895], ["O", 0.5796, 0.551, 0.84], ["O", 0.16, 0.8385, 0.6138], ["P", 0.1666, 0.8591, 0.6467], ["O", 0.1347, 0.4908, 0.829], ["P", 0.4931, 0.166, 0.9516], ["O", 0.8998, 0.0231, 0.9282], ["P", 0.4488, 0.625, 0.8901], ["O", 0.0362, 0.8677, 0.6571], ["O", 0.8808, 0.7143, 0.964], ["O", 0.4887, 0.2404, 0.6744], ["O", 0.493, 0.0293, 0.9655], ["O", 0.8708, 0.1785, 0.6157], ["O", 0.9126, 0.9095, 0.7115], ["Hf", 0.0621, 0.0568, 0.8928], ["O", 0.3667, 0.6764, 0.8704], ["O", 0.1486, 0.4397, 0.7776], ["O", 0.3724, 0.7477, 0.8087], ["O", 0.28, 0.6339, 0.9649], ["Hf", 0.2486, 0.7101, 0.8399], ["O", 0.5481, 0.0432, 0.8129], ["O", 0.1636, 0.31, 0.9683], ["O", 0.2062, 0.2125, 0.9167], ["O", 0.6588, 0.8312, 0.8383], ["O", 0.6392, 0.7065, 0.7961], ["P", 0.3493, 0.4074, 0.7316], ["O", 0.806, 0.4959, 0.6947], ["Hf", 0.5423, 0.1109, 0.6462], ["O", 0.0685, 0.7342, 0.8306], ["O", 0.5628, 0.8284, 0.7564], ["Hf", 0.025, 0.3882, 0.7413], ["Hf", 0.5838, 0.8777, 0.7991], ["O", 0.9196, 0.234, 0.7137], ["P", 0.4932, 0.0651, 0.8417], ["O", 0.0237, 0.5096, 0.6147], ["Hf", 0.975, 0.0533, 0.7873], ["P", 0.0232, 0.8549, 0.9532], ["P", 0.0042, 0.8313, 0.8362], ["Hf", 0.0256, 0.1331, 0.7083], ["O", 0.3112, 0.9904, 0.6538], ["O", 0.6248, 0.2811, 0.6163], ["O", 0.2083, 0.1835, 0.862], ["P", 0.5248, 0.7774, 0.6719], ["O", 0.3557, 0.3203, 0.7544], ["O", 0.8919, 0.056, 0.8739], ["O", 0.2032, 0.3416, 0.6135], ["O", 0.0273, 0.8835, 0.8663], ["O", 0.691, 0.7019, 0.7319], ["O", 0.9945, 0.9993, 0.6126], ["Hf", 0.3855, 0.334, 0.8482], ["P", 0.143, 0.5767, 0.9426], ["O", 0.1478, 0.6896, 0.9245], ["O", 0.318, 0.6479, 0.6131], ["P", 0.5593, 0.7297, 0.734], ["O", 0.4889, 0.1698, 0.9211], ["O", 0.6112, 0.739, 0.8884], ["P", 0.1599, 0.3942, 0.8086], ["O", 0.0301, 0.3425, 0.6564], ["O", 0.3579, 0.1644, 0.9666], ["O", 0.337, 0.3442, 0.656], ["O", 0.9034, 0.8562, 0.764], ["Hf", 0.6899, 0.9543, 0.8794], ["O", 0.6623, 0.9995, 0.9211], ["P", 0.8662, 0.7966, 0.7349], ["O", 0.8612, 0.437, 0.7456], ["O", 0.8137, 0.1401, 0.9645], ["O", 0.5374, 0.7914, 0.7067], ["P", 0.6722, 0.696, 0.8269]]}, "definitions": "The barrier for holes is the channel's valence edge less the insulator's, and that for electrons is the insulator's conduction edge less the channel's. By our own rule, the glass's valence edge passes over one filled level for every 20 anions, which in oxides usually puts it 0.2 to 0.7 eV under the highest, and with nitrogen can put it further. Its conduction edge passes over up to as many empty levels that are spread over fewer than ten atoms.", "run_times": ["r²SCAN and HSE06 on the channel's crystal (8 atoms): 8 s on 16 vCPUs (Intel Xeon).", "melt, quench and vibrations of the glass with PET-MAD, 6 runs (99 atoms): 1,644 to 2,021 s each on 4 vCPUs (AMD EPYC).", "r²SCAN relaxation of the glass in the DFT code, 6 runs (99 atoms): 142 to 767 s each on 16 vCPUs (AMD EPYC, Intel Xeon).", "levels of the glass in the DFT code, once with HSE06 and twice with dielectric-dependent PBE0, 6 runs (99 atoms): 315 to 812 s each on 16 vCPUs (AMD EPYC, Intel Xeon).", "melt and quench of the insulator on the channel with PET-MAD, 10 runs (279 atoms): 966 to 2,751 s each on 16 vCPUs (AMD EPYC, Intel Xeon).", "r²SCAN relaxation of the stack in the DFT code, 10 runs (375 atoms): 264 to 653 s each on 16 vCPUs (AMD EPYC, Intel Xeon)."]}